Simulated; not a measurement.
{"formula": "MnCoGa", "space_group": "I4mm", "property": "magnetic moments under pressure", "method": {"name": "r²SCAN, from cells of slightly less and more volume with the shape and atoms relaxed, at 0 K", "program": "dft", "known_error": "In our tests of r²SCAN on three strongly magnetic metals, the net moment's fall with pressure was within 12% of the measured one in two of them, but three times too small in YFe₂, and in 29 crystals whose d ln m/d ln V was 1 or more, another meta-GGA found no magnetic order in half, and typically differed by a factor of two in the rest."}, "notes": ["r²SCAN can give V, Cr or Mn moments that are too large, or that the real metal lacks, and may then make it far too soft. In one test, on ten metals in which a third or more of the atoms were of those elements and had at least 1 μB, three bulk moduli were 24 to 43% below the measured ones, and the rest within 18%.", "The remaining notes are on the crystal's structure and ground state.", "r²SCAN can give a metal moments that are too large, or that the real one lacks, and can choose the wrong order.", "r²SCAN's large moments on Mn made several metals' volumes over 5% too large in our tests."], "structure": {"cell": {"a": 3.045, "c": 8.286}, "sites": [["Mn", "2a", 0, 0, 0], ["Co", "2a", 0, 0, 0.3393], ["Ga", "2a", 0, 0, 0.6824]], "relaxed_in": "r²SCAN", "starting_structure": "a calculated one from the Alexandria database"}, "values": {"log_moment_slope_with_log_volume": 0.29, "hydrostatic_bulk_modulus_GPa": 155}, "ground_state": {"method": "r²SCAN", "program": "dft", "energy_above_hull_meV_per_atom": 0, "magnetic_order": "ferromagnetic"}, "notes_on_the_results": {"notes": ["With 2% less and more volume (steps of 0.02 in ln V), and the shape and atoms relaxed, in the same magnetic order, the pressure changes by +3.26 and −2.95 GPa, which is a bulk modulus of 155 GPa. Each 1% of volume changes a by 0.31% and c by 0.39%.", "The integral of the spin density's size, which is 1.86 μB per atom, changes by −0.57% when squeezed and by +0.58% when stretched, so d ln m/d ln V is 0.29. The net moment doesn't change."]}, "run_times": {"this_property": ["r²SCAN relaxation in a fixed cell, 7 runs (3 atoms, 6,561 k-points, spin-polarised): from 13 s (1 step) to 29 s (4 steps) on 16 vCPUs (AMD EPYC), summing to 2.5 min."]}}